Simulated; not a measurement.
{"material": "Ti₂N on Ge(110)", "family": "metallic compounds on silicon and germanium", "design": {"semiconductor": "Ge", "face": "(110)", "contact": "Ti2N"}, "name": "Ti₂N on Ge(110)", "semiconductor": "Ge", "semiconductor_face": "(110)", "contact": "Ti2N", "contact_structure": "relaxed from COD 1100031", "contact_space_group": "P4_2/mnm", "spin": "none, so any magnetic order is left out", "terminating_element": null, "segregated_element": null, "method": "Periodic cells of alternating semiconductor and contact, each with two interfaces and its own orientation of the contact, which takes the strain. The learned potential PET-MAD chose each cell's endings and arrangement. Our DFT code then relaxed all but the semiconductor's middle in r²SCAN (PAW, 480 eV). A barrier joins r²SCAN's Fermi level to the bulk's HSE06 band edges through the electrostatic potential in that middle, with spin–orbit coupling in the valence edge. It and the interface energy are means of the cell's two interfaces. The interface energy is against the bulk semiconductor and the strained contact, whose strain energy is the learned potential's, at the chemical potentials given, which are in the middle of any range that is left free, and against the pure element for any added atoms. That with no reservoir has each cell at the potentials that favour it least, of those that the two crystals allow. A relaxation has settled once its forces are under 0.12 eV/Å and the next step promises under 0.03 eV, or once they are under 0.35 eV/Å and two steps have gained under 0.03 eV.", "check_against_measurements": {"summary": "This method failed its comparison with measurements on such contacts. Against published barriers of 12 compound contacts on Si and Ge, half of them sputtered nitrides and most with one reading, it was 0.30 eV off (root mean square). The difference between two contacts was 0.36 eV off, which is worse than the 0.26 eV of predicting none, and had the right sign in only 7 of 18 pairs that differ by 0.2 eV or more. Three of the nitrides, including the worst miss, had an amorphous layer at the interface, which the calculation lacks, but it fails without them too. SiGe and interface energies are unchecked. So these values are this method's, and aren't known to be a real contact's.", "properties": {}}, "known_limit": "In the comparison with measurements, six of the seven contacts on Ge whose electron barriers were calculated under 0.35 eV measure 0.49 to 0.60 eV. So a low calculated electron barrier on Ge, or a high one for holes, is probably not a real contact's.", "notes": ["every interface is clean and at 0 K; the search lets the outer 3 to 4 Å of each crystal mix, which for a reactive metal can take up most or all of the contact, as that may be only 11 Å thick", "the search is short and can miss the lowest arrangement, and the barriers have no image lowering or band bending", "the k-mesh is shifted to leave out the zone's centre, so states at a band's very edge aren't sampled; a negative barrier means that the Fermi level lies in the band, and its size is rough", "VASP supplied the band edges' small steps from the k-mesh to the true extrema, and the spin–orbit shift"], "caution": "Some of these results are doubtful; see the notes after them.", "electron_barrier_eV": 0.54, "hole_barrier_eV": 0.11, "hse06_band_gap_eV": 0.65, "interface_energy_J_per_m2": 1.5, "interface_energy_with_no_reservoir_J_per_m2": 2.47, "values_are": "means over the cells", "cells_without_a_result": 0, "barrier_standard_error_eV": 0.1, "barrier_standard_error_is": "from the 0.14 eV by which such a contact's cells usually scatter", "chemical_potentials_against_the_elements_eV": {"Ge": 0.0, "Ti": -1.1, "N": -2.2}, "cells": [{"contact_face": "(101)", "contact_strains_percent": [1.7, -1.9], "area_angstrom2": 113.9, "formula": "Ge128N32Ti78", "electron_barrier_eV": 0.56, "hole_barrier_eV": 0.09, "interface_energy_J_per_m2": 1.42, "rough_electron_barriers_at_the_semiconductors_upper_and_lower_faces_from_the_field_in_its_middle_eV": [0.62, 0.51], "k_mesh": [6, 2, 1], "largest_force_eV_per_angstrom": 0.1, "relaxation_settled": true, "thickest_mixed_layer_angstrom": 0.4, "contact_atoms": 110, "contact_atoms_over_3.6_angstrom_from_the_semiconductors": 59, "structure_from_the_learned_potential": {"lattice_angstrom": [[0.0, 5.676, 0.0], [-20.067, 0.0, 0.0], [-8.369, 0.055, 37.272]], "species": ["Ti", "Ti", "Ti", "Ti", "Ti", "Ti", "Ti", "Ti", "N", "N", "N", "N", "N", "N", "N", "N", "Ti", "Ti", "Ti", "Ti", "Ti", "Ti", "Ti", "Ti", "Ti", "Ge", "Ti", "Ti", "Ti", "Ti", "Ti", "Ti", "Ge", "Ge", "Ge", "Ge", "Ge", "Ge", "Ge", "Ge", "Ge", "Ge", "Ge", "Ge", "Ge", "Ge", "Ge", "Ge", "Ge", "Ge", "Ge", "Ge", "Ge", "Ge", "Ge", "Ge", "Ge", "Ge", "Ge", "Ge", "Ge", "Ge", "Ge", "Ge", "Ge", "Ge", "Ge", "Ge", "Ge", "Ge", "Ge", "Ge", "Ge", "Ge", "Ge", "Ge", "Ge", "Ge", "Ge", "Ge", "Ge", "Ge", "Ge", "Ge", "Ge", "Ge", "Ge", "Ge", "Ge", "Ge", "Ge", "Ge", "Ge", "Ge", "Ge", "Ge", "Ge", "Ge", "Ge", "Ge", "Ge", "Ge", "Ge", "Ge", "Ge", "Ge", "Ge", "Ge", "Ge", "Ge", "Ge", "Ge", "Ge", "Ge", "Ge", "Ge", "Ge", "Ge", "Ge", "Ge", "Ge", "Ge", "Ge", "Ge", "Ge", "Ge", "Ge", "Ge", "Ge", "Ge", "Ge", "Ge", "Ge", "Ge", "Ge", "Ge", "Ge", "Ge", "Ge", "Ge", "Ge", "Ge", "Ge", "Ge", "Ge", "Ge", "Ge", "Ge", "Ge", "Ge", "Ge", "Ge", "Ge", "Ge", "Ge", "Ge", "Ge", "Ge", "Ti", "Ti", "Ti", "Ti", "Ti", "Ti", "Ti", "Ge", "Ti", "Ti", "Ti", "Ti", "Ti", "Ti", "Ti", "Ti", "N", "N", "N", "N", "N", "N", "N", "N", "Ti", "Ti", "Ti", "Ti", "Ti", "Ti", "Ti", "Ti", "Ti", "Ti", "Ti", "Ti", "Ti", "Ti", "Ti", "Ti", "N", "N", "N", "N", "N", "N", "N", "N", "Ti", "Ti", "Ti", "Ti", "Ti", "Ti", "Ti", "Ti", "Ti", "Ti", "Ti", "Ti", "Ti", "Ti", "Ti", "Ti", "N", "N", "N", "N", "N", "N", "N", "N", "Ti", "Ti", "Ti", "Ti", "Ti", "Ti", "Ti", "Ti"], "cartesian_positions_angstrom": [[-2.404, 5.531, -15.502], [-7.392, 5.565, -15.464], [-16.728, 2.667, -15.479], [-17.475, 5.515, -15.48], [-12.456, 5.538, -15.478], [-1.663, 2.697, -15.468], [-11.702, 2.69, -15.451], [-6.655, 2.705, -15.4], [-3.318, 1.586, -14.924], [-8.283, 1.609, -14.752], [-10.871, 4.45, -14.778], [-15.903, 4.411, -14.786], [-0.814, 4.456, -14.768], [-5.772, 4.456, -14.743], [-13.312, 1.587, -14.766], [-18.319, 1.584, -14.756], [-14.23, 3.341, -14.277], [-9.175, 3.385, -14.251], [-19.205, 3.365, -14.227], [-9.934, 0.514, -14.154], [-14.948, 0.457, -14.179], [-20.003, 0.572, -14.166], [-4.087, 3.287, -14.135], [-4.796, 0.489, -14.064], [-6.729, 4.431, -12.924], [-2.208, 1.5, -12.963], [-1.66, 4.286, -12.888], [-11.697, 4.393, -12.83], [-16.714, 4.236, -12.83], [-17.521, 1.31, -12.824], [-7.777, 1.47, -12.76], [-12.732, 1.463, -12.765], [-5.448, 2.251, -12.181], [-10.36, 2.199, -12.152], [-15.226, 2.136, -12.13], [-9.166, 4.637, -11.998], [-19.21, 5.045, -12.028], [-14.144, 4.54, -11.975], [-4.169, 4.607, -11.954], [-19.611, 2.582, -11.8], [-16.062, 5.482, -10.36], [-11.87, 5.588, -10.351], [-1.967, 1.464, -10.2], [-14.035, 1.322, -10.064], [-7.962, 5.616, -10.057], [-18.166, 1.496, -10.013], [-5.928, 1.362, -9.957], [-9.918, 1.417, -9.873], [-3.928, 5.659, -9.822], [-0.036, 5.655, -9.819], [-12.092, 4.326, -8.149], [-16.061, 4.303, -8.109], [-14.07, 2.832, -8.09], [-1.984, 2.754, -8.066], [-8.017, 4.248, -8.013], [-6.026, 2.841, -8.009], [-18.027, 2.874, -7.994], [-10.067, 2.918, -7.982], [-0.014, 4.175, -7.936], [-3.97, 4.167, -7.935], [-14.047, 1.419, -6.02], [-10.033, 1.419, -6.02], [-6.02, 1.419, -6.02], [-2.007, 1.419, -6.02], [-18.06, 1.419, -6.02], [-12.04, 0.0, -6.02], [-8.027, 0.0, -6.02], [-4.013, 0.0, -6.02], [0.0, 0.0, -6.02], [-16.053, 0.0, -6.02], [-12.04, 4.257, -4.013], [-8.027, 4.257, -4.013], [-4.013, 4.257, -4.013], [0.0, 4.257, -4.013], [-16.053, 4.257, -4.013], [-10.033, 2.838, -4.013], [-6.02, 2.838, -4.013], [-2.007, 2.838, -4.013], [-18.06, 2.838, -4.013], [-14.047, 2.838, -4.013], [-10.033, 1.419, -2.007], [-6.02, 1.419, -2.007], [-2.007, 1.419, -2.007], [-18.06, 1.419, -2.007], [-14.047, 1.419, -2.007], [-8.027, 0.0, -2.007], [-4.013, 0.0, -2.007], [0.0, 0.0, -2.007], [-16.053, 0.0, -2.007], [-12.04, 0.0, -2.007], [-8.027, 4.257, 0.0], [-4.013, 4.257, 0.0], [0.0, 4.257, 0.0], [-16.053, 4.257, 0.0], [-12.04, 4.257, 0.0], [-6.02, 2.838, 0.0], [-2.007, 2.838, 0.0], [-18.06, 2.838, 0.0], [-14.047, 2.838, 0.0], [-10.033, 2.838, 0.0], [-6.02, 1.419, 2.007], [-2.007, 1.419, 2.007], [-18.06, 1.419, 2.007], [-14.047, 1.419, 2.007], [-10.033, 1.419, 2.007], [-4.013, 0.0, 2.007], [0.0, 0.0, 2.007], [-16.053, 0.0, 2.007], [-12.04, 0.0, 2.007], [-8.027, 0.0, 2.007], [-4.013, 4.257, 4.013], [0.0, 4.257, 4.013], [-16.053, 4.257, 4.013], [-12.04, 4.257, 4.013], [-8.027, 4.257, 4.013], [-2.007, 2.838, 4.013], [-18.06, 2.838, 4.013], [-14.047, 2.838, 4.013], [-10.033, 2.838, 4.013], [-6.02, 2.838, 4.013], [-2.007, 1.419, 6.02], [-18.06, 1.419, 6.02], [-14.047, 1.419, 6.02], [-10.033, 1.419, 6.02], [-6.02, 1.419, 6.02], [0.0, 0.0, 6.02], [-16.053, 0.0, 6.02], [-12.04, 0.0, 6.02], [-8.027, 0.0, 6.02], [-4.013, 0.0, 6.02], [-9.989, 3.001, 7.886], [-16.089, 4.136, 7.952], [-6.018, 2.921, 7.943], [-12.067, 4.248, 7.978], [-14.036, 2.809, 8.015], [-3.99, 4.244, 8.034], [-0.03, 4.222, 8.075], [-7.972, 4.37, 8.086], [-18.116, 2.746, 8.137], [-2.036, 2.762, 8.148], [-10.007, 1.472, 9.703], [-15.962, 5.602, 9.849], [-6.047, 1.545, 9.91], [-11.905, 5.661, 9.947], [-13.986, 1.361, 10.002], [-20.007, 5.674, 10.074], [-4.233, 5.536, 10.117], [-8.046, 0.07, 10.174], [-17.875, 1.445, 10.304], [-1.968, 1.499, 10.382], [-10.806, 4.591, 11.905], [-15.087, 2.386, 11.948], [-20.026, 2.425, 11.962], [-5.92, 4.73, 11.992], [-9.949, 2.061, 12.039], [-4.94, 2.185, 12.046], [-16.261, 4.755, 12.116], [-1.098, 4.834, 12.164], [-18.628, 5.503, 12.733], [-3.445, 5.615, 12.753], [-17.575, 2.565, 12.823], [-8.303, 5.404, 12.856], [-2.465, 2.676, 12.855], [-7.493, 2.597, 12.894], [-12.628, 2.631, 12.955], [-13.057, 5.433, 13.128], [-15.655, 0.826, 14.069], [-14.989, 3.686, 14.158], [-10.764, 0.76, 14.16], [-5.8, 0.758, 14.166], [-0.728, 0.808, 14.183], [-10.082, 3.601, 14.202], [-5.062, 3.628, 14.226], [0.009, 3.605, 14.277], [-16.654, 2.518, 14.737], [-4.124, 5.375, 14.749], [-19.138, 5.369, 14.757], [-9.16, 5.339, 14.78], [-11.704, 2.507, 14.803], [-1.684, 2.535, 14.789], [-6.703, 2.503, 14.801], [-14.212, 5.367, 14.945], [-17.531, 4.26, 15.425], [-2.521, 4.288, 15.45], [-18.259, 1.415, 15.465], [-3.276, 1.435, 15.464], [-7.567, 4.238, 15.485], [-8.283, 1.392, 15.489], [-13.259, 1.395, 15.538], [-12.578, 4.233, 15.546], [-5.052, 5.221, 16.654], [-10.079, 5.215, 16.667], [-15.111, 5.244, 16.741], [-0.015, 5.227, 16.65], [-5.78, 2.374, 16.664], [-10.779, 2.375, 16.673], [-15.787, 2.401, 16.648], [-0.761, 2.379, 16.667], [-6.668, 4.113, 17.36], [-11.682, 4.111, 17.392], [-16.712, 4.116, 17.357], [-1.648, 4.13, 17.346], [-9.166, 1.272, 17.365], [-14.187, 1.295, 17.389], [-19.187, 1.288, 17.346], [-4.151, 1.286, 17.349], [-7.554, 0.17, 18.051], [-12.579, 0.174, 18.083], [-17.588, 0.184, 18.062], [-2.531, 0.188, 18.037], [-8.279, 3.01, 18.061], [-13.307, 3.023, 18.083], [-18.314, 3.028, 18.04], [-3.271, 3.029, 18.037], [-5.048, 1.144, 19.217], [-10.057, 1.142, 19.221], [-15.097, 1.167, 19.242], [-0.025, 1.155, 19.221], [-5.779, 3.979, 19.224], [-10.788, 3.978, 19.235], [-15.819, 3.993, 19.258], [-0.762, 3.986, 19.222], [-6.66, 5.719, 19.914], [-11.673, 5.716, 19.922], [-16.696, 5.736, 19.94], [-1.642, 5.725, 19.907], [-9.169, 2.877, 19.919], [-14.212, 2.905, 19.951], [-19.21, 2.893, 19.921], [-4.158, 2.881, 19.904], [-7.549, 1.781, 20.619], [-12.593, 1.777, 20.565], [-17.585, 1.803, 20.636], [-2.535, 1.783, 20.608], [-8.283, 4.629, 20.612], [-13.29, 4.623, 20.648], [-18.329, 4.646, 20.61], [-3.275, 4.629, 20.594]]}, "structure_relaxed_in_r2scan": {"lattice_angstrom": [[0.0, 5.676, 0.0], [-20.067, 0.0, 0.0], [-8.388, 0.106, 37.292]], "species": ["Ti", "Ti", "Ti", "Ti", "Ti", "Ti", "Ti", "Ti", "N", "N", "N", "N", "N", "N", "N", "N", "Ti", "Ti", "Ti", "Ti", "Ti", "Ti", "Ti", "Ti", "Ti", "Ge", "Ti", "Ti", "Ti", "Ti", "Ti", "Ti", "Ge", "Ge", "Ge", "Ge", "Ge", "Ge", "Ge", "Ge", "Ge", "Ge", "Ge", "Ge", "Ge", "Ge", "Ge", "Ge", "Ge", "Ge", "Ge", "Ge", "Ge", "Ge", "Ge", "Ge", "Ge", "Ge", "Ge", "Ge", "Ge", "Ge", "Ge", "Ge", "Ge", "Ge", "Ge", "Ge", "Ge", "Ge", "Ge", "Ge", "Ge", "Ge", "Ge", "Ge", "Ge", "Ge", "Ge", "Ge", "Ge", "Ge", "Ge", "Ge", "Ge", "Ge", "Ge", "Ge", "Ge", "Ge", "Ge", "Ge", "Ge", "Ge", "Ge", "Ge", "Ge", "Ge", "Ge", "Ge", "Ge", "Ge", "Ge", "Ge", "Ge", "Ge", "Ge", "Ge", "Ge", "Ge", "Ge", "Ge", "Ge", "Ge", "Ge", "Ge", "Ge", "Ge", "Ge", "Ge", "Ge", "Ge", "Ge", "Ge", "Ge", "Ge", "Ge", "Ge", "Ge", "Ge", "Ge", "Ge", "Ge", "Ge", "Ge", "Ge", "Ge", "Ge", "Ge", "Ge", "Ge", "Ge", "Ge", "Ge", "Ge", "Ge", "Ge", "Ge", "Ge", "Ge", "Ge", "Ge", "Ge", "Ge", "Ge", "Ge", "Ge", "Ge", "Ti", "Ti", "Ti", "Ti", "Ti", "Ti", "Ti", "Ge", "Ti", "Ti", "Ti", "Ti", "Ti", "Ti", "Ti", "Ti", "N", "N", "N", "N", "N", "N", "N", "N", "Ti", "Ti", "Ti", "Ti", "Ti", "Ti", "Ti", "Ti", "Ti", "Ti", "Ti", "Ti", "Ti", "Ti", "Ti", "Ti", "N", "N", "N", "N", "N", "N", "N", "N", "Ti", "Ti", "Ti", "Ti", "Ti", "Ti", "Ti", "Ti", "Ti", "Ti", "Ti", "Ti", "Ti", "Ti", "Ti", "Ti", "N", "N", "N", "N", "N", "N", "N", "N", "Ti", "Ti", "Ti", "Ti", "Ti", "Ti", "Ti", "Ti"], "cartesian_positions_angstrom": [[-2.306, 5.498, -15.526], [-7.296, 5.533, -15.498], [-16.679, 2.631, -15.491], [-17.372, 5.477, -15.488], [-12.363, 5.495, -15.48], [-1.612, 2.664, -15.508], [-11.652, 2.668, -15.457], [-6.624, 2.683, -15.465], [-3.228, 1.518, -14.922], [-8.209, 1.537, -14.799], [-10.775, 4.38, -14.758], [-15.816, 4.328, -14.784], [-0.736, 4.369, -14.764], [-5.685, 4.378, -14.767], [-13.241, 1.508, -14.775], [-18.255, 1.509, -14.779], [-14.19, 3.232, -14.249], [-9.098, 3.284, -14.214], [-19.16, 3.25, -14.182], [-9.842, 0.427, -14.16], [-14.905, 0.372, -14.161], [-19.876, 0.457, -14.166], [-4.022, 3.194, -14.148], [-4.726, 0.408, -14.071], [-6.693, 4.34, -13.016], [-2.042, 1.482, -12.996], [-1.7, 4.308, -12.959], [-11.62, 4.358, -12.811], [-16.683, 4.163, -12.856], [-17.403, 1.234, -12.87], [-7.694, 1.379, -12.814], [-12.684, 1.322, -12.786], [-5.365, 2.178, -12.182], [-10.309, 2.142, -12.157], [-15.149, 2.074, -12.049], [-9.094, 4.557, -11.968], [-19.217, 5.02, -11.964], [-14.106, 4.442, -11.958], [-4.208, 4.524, -11.937], [-19.396, 2.568, -11.732], [-16.066, 5.474, -10.392], [-11.867, 5.544, -10.327], [-1.949, 1.476, -10.199], [-14.008, 1.261, -10.004], [-8.008, 5.65, -10.005], [-18.108, 1.485, -9.911], [-5.903, 1.343, -9.962], [-9.973, 1.405, -9.848], [-3.9, 5.64, -9.843], [-0.001, 5.717, -9.761], [-12.098, 4.303, -8.123], [-16.066, 4.316, -8.111], [-14.079, 2.825, -8.079], [-1.988, 2.749, -8.057], [-8.012, 4.245, -7.996], [-6.028, 2.834, -8.017], [-18.032, 2.906, -7.952], [-10.061, 2.92, -7.978], [-0.028, 4.176, -7.931], [-3.971, 4.168, -7.94], [-14.047, 1.419, -6.02], [-10.033, 1.419, -6.02], [-6.02, 1.419, -6.02], [-2.007, 1.419, -6.02], [-18.06, 1.419, -6.02], [-12.04, 0.0, -6.02], [-8.027, 0.0, -6.02], [-4.013, 0.0, -6.02], [0.0, 0.0, -6.02], [-16.053, 0.0, -6.02], [-12.04, 4.257, -4.013], [-8.027, 4.257, -4.013], [-4.013, 4.257, -4.013], [0.0, 4.257, -4.013], [-16.053, 4.257, -4.013], [-10.033, 2.838, -4.013], [-6.02, 2.838, -4.013], [-2.007, 2.838, -4.013], [-18.06, 2.838, -4.013], [-14.047, 2.838, -4.013], [-10.033, 1.419, -2.007], [-6.02, 1.419, -2.007], [-2.007, 1.419, -2.007], [-18.06, 1.419, -2.007], [-14.047, 1.419, -2.007], [-8.027, 0.0, -2.007], [-4.013, 0.0, -2.007], [0.0, 0.0, -2.007], [-16.053, 0.0, -2.007], [-12.04, 0.0, -2.007], [-8.027, 4.257, 0.0], [-4.013, 4.257, 0.0], [0.0, 4.257, 0.0], [-16.053, 4.257, 0.0], [-12.04, 4.257, 0.0], [-6.02, 2.838, 0.0], [-2.007, 2.838, 0.0], [-18.06, 2.838, 0.0], [-14.047, 2.838, 0.0], [-10.033, 2.838, 0.0], [-6.02, 1.419, 2.007], [-2.007, 1.419, 2.007], [-18.06, 1.419, 2.007], [-14.047, 1.419, 2.007], [-10.033, 1.419, 2.007], [-4.013, 0.0, 2.007], [0.0, 0.0, 2.007], [-16.053, 0.0, 2.007], [-12.04, 0.0, 2.007], [-8.027, 0.0, 2.007], [-4.013, 4.257, 4.013], [0.0, 4.257, 4.013], [-16.053, 4.257, 4.013], [-12.04, 4.257, 4.013], [-8.027, 4.257, 4.013], [-2.007, 2.838, 4.013], [-18.06, 2.838, 4.013], [-14.047, 2.838, 4.013], [-10.033, 2.838, 4.013], [-6.02, 2.838, 4.013], [-2.007, 1.419, 6.02], [-18.06, 1.419, 6.02], [-14.047, 1.419, 6.02], [-10.033, 1.419, 6.02], [-6.02, 1.419, 6.02], [0.0, 0.0, 6.02], [-16.053, 0.0, 6.02], [-12.04, 0.0, 6.02], [-8.027, 0.0, 6.02], [-4.013, 0.0, 6.02], [-9.994, 3.018, 7.869], [-16.08, 4.146, 7.958], [-6.027, 2.924, 7.928], [-12.071, 4.258, 7.979], [-14.032, 2.816, 7.997], [-3.993, 4.227, 8.015], [-0.027, 4.231, 8.066], [-7.973, 4.378, 8.082], [-18.114, 2.759, 8.122], [-2.037, 2.762, 8.139], [-9.968, 1.485, 9.668], [-15.965, 5.616, 9.846], [-5.995, 1.468, 9.833], [-11.877, 5.717, 9.918], [-13.994, 1.365, 9.971], [-19.986, 5.751, 10.01], [-4.179, 5.52, 10.083], [-8.039, 0.08, 10.166], [-17.843, 1.474, 10.302], [-1.951, 1.541, 10.41], [-10.643, 4.747, 11.865], [-15.06, 2.405, 11.928], [-19.999, 2.558, 11.934], [-5.798, 4.75, 11.937], [-10.039, 2.235, 11.97], [-4.996, 2.257, 11.974], [-16.223, 4.804, 12.122], [-1.04, 4.885, 12.072], [-18.593, 5.605, 12.758], [-3.349, 5.704, 12.783], [-17.516, 2.608, 12.817], [-8.159, 5.465, 12.906], [-2.438, 2.732, 12.902], [-7.531, 2.642, 12.996], [-12.619, 2.649, 13.005], [-12.959, 5.479, 13.158], [-15.632, 0.863, 14.09], [-14.922, 3.746, 14.145], [-10.674, 0.821, 14.15], [-5.72, 0.808, 14.154], [-0.696, 0.855, 14.164], [-10.002, 3.675, 14.208], [-4.994, 3.692, 14.214], [0.034, 3.679, 14.254], [-16.587, 2.572, 14.73], [-4.068, 5.418, 14.777], [-19.099, 5.419, 14.771], [-9.084, 5.382, 14.802], [-11.624, 2.55, 14.792], [-1.614, 2.583, 14.789], [-6.616, 2.538, 14.803], [-14.157, 5.408, 14.959], [-17.52, 4.258, 15.441], [-2.486, 4.287, 15.472], [-18.199, 1.428, 15.458], [-3.186, 1.431, 15.484], [-7.508, 4.246, 15.5], [-8.198, 1.398, 15.511], [-13.18, 1.407, 15.547], [-12.524, 4.239, 15.557], [-5.02, 5.272, 16.656], [-10.036, 5.27, 16.668], [-15.086, 5.303, 16.718], [-0.003, 5.29, 16.637], [-5.696, 2.436, 16.663], [-10.697, 2.427, 16.668], [-15.712, 2.464, 16.628], [-0.675, 2.448, 16.652], [-6.607, 4.132, 17.375], [-11.622, 4.134, 17.389], [-16.667, 4.142, 17.349], [-1.594, 4.157, 17.363], [-9.107, 1.292, 17.369], [-14.138, 1.312, 17.387], [-19.129, 1.313, 17.341], [-4.094, 1.302, 17.355], [-7.518, 0.153, 18.079], [-12.541, 0.163, 18.094], [-17.56, 0.176, 18.087], [-2.504, 0.17, 18.081], [-8.192, 2.992, 18.074], [-13.21, 2.998, 18.093], [-18.231, 3.004, 18.064], [-3.18, 3.0, 18.061], [-5.014, 1.177, 19.211], [-10.021, 1.178, 19.21], [-15.063, 1.202, 19.22], [0.007, 1.191, 19.214], [-5.683, 4.016, 19.224], [-10.701, 4.017, 19.226], [-15.734, 4.04, 19.239], [-0.671, 4.031, 19.228], [-6.601, 5.712, 19.938], [-11.622, 5.72, 19.93], [-16.642, 5.734, 19.943], [-1.58, 5.719, 19.944], [-9.118, 2.876, 19.93], [-14.156, 2.902, 19.942], [-19.16, 2.89, 19.942], [-4.094, 2.87, 19.922], [-7.519, 1.745, 20.63], [-12.576, 1.73, 20.601], [-17.564, 1.764, 20.647], [-2.51, 1.743, 20.65], [-8.193, 4.583, 20.639], [-13.208, 4.584, 20.659], [-18.244, 4.604, 20.643], [-3.189, 4.578, 20.632]]}}, {"contact_face": "(100)", "contact_strains_percent": [0.3, -4.8], "area_angstrom2": 113.9, "formula": "Ge132N32Ti75", "electron_barrier_eV": 0.52, "hole_barrier_eV": 0.14, "interface_energy_J_per_m2": 1.58, "k_mesh": [4, 2, 1], "largest_force_eV_per_angstrom": 0.099, "relaxation_settled": true, "thickest_mixed_layer_angstrom": 1.7, "contact_atoms": 107, "contact_atoms_over_3.6_angstrom_from_the_semiconductors": 54, "structure_from_the_learned_potential": {"lattice_angstrom": [[-8.027, 5.676, 0.0], [-4.013, -11.351, 0.0], [2.961, -2.848, 38.328]], "species": ["Ti", "Ti", "Ti", "Ti", "Ti", "Ti", "Ti", "Ti", "N", "N", "N", "N", "N", "N", "N", "N", "Ti", "Ti", "Ti", "Ti", "Ti", "Ti", "Ti", "Ti", "Ti", "Ti", "Ge", "Ti", "Ge", "Ge", "Ti", "Ti", "Ge", "Ge", "Ge", "Ge", "Ge", "Ge", "Ge", "Ti", "Ge", "Ge", "Ge", "Ge", "Ge", "Ge", "Ge", "Ge", "Ge", "Ge", "Ge", "Ge", "Ge", "Ge", "Ge", "Ge", "Ge", "Ge", "Ge", "Ge", "Ge", "Ge", "Ge", "Ge", "Ge", "Ge", "Ge", "Ge", "Ge", "Ge", "Ge", "Ge", "Ge", "Ge", "Ge", "Ge", "Ge", "Ge", "Ge", "Ge", "Ge", "Ge", "Ge", "Ge", "Ge", "Ge", "Ge", "Ge", "Ge", "Ge", "Ge", "Ge", "Ge", "Ge", "Ge", "Ge", "Ge", "Ge", "Ge", "Ge", "Ge", "Ge", "Ge", "Ge", "Ge", "Ge", "Ge", "Ge", "Ge", "Ge", "Ge", "Ge", "Ge", "Ge", "Ge", "Ge", "Ge", "Ge", "Ge", "Ge", "Ge", "Ge", "Ge", "Ge", "Ge", "Ge", "Ge", "Ge", "Ge", "Ge", "Ge", "Ge", "Ge", "Ge", "Ge", "Ge", "Ge", "Ge", "Ge", "Ge", "Ge", "Ge", "Ge", "Ge", "Ge", "Ge", "Ge", "Ge", "Ge", "Ge", "Ge", "Ge", "Ge", "Ge", "Ge", "Ge", "Ge", "Ge", "Ge", "Ge", "Ti", "Ti", "Ti", "Ge", "Ge", "Ti", "Ti", "Ti", "Ti", "Ti", "Ti", "Ti", "Ti", "Ti", "Ti", "N", "N", "N", "N", "N", "N", "N", "N", "Ti", "Ti", "Ti", "Ti", "Ti", "Ti", "Ti", "Ti", "Ti", "Ti", "Ti", "Ti", "Ti", "Ti", "Ti", "Ti", "N", "N", "N", "N", "N", "N", "N", "N", "Ti", "Ti", "Ti", "Ti", "Ti", "Ti", "Ti", "Ti", "Ti", "Ti", "Ti", "Ti", "Ti", "Ti", "Ti", "Ti", "N", "N", "N", "N", "N", "N", "N", "N", "Ti", "Ti", "Ti", "Ti", "Ti", "Ti", "Ti", "Ti"], "cartesian_positions_angstrom": [[-4.321, -1.706, -16.233], [-10.882, -6.006, -16.152], [-3.347, 1.096, -16.172], [-5.307, -4.562, -16.158], [-6.329, -7.449, -16.134], [-8.83, -0.27, -16.155], [-9.831, -3.144, -16.087], [-7.827, 2.538, -16.129], [-5.02, 0.074, -15.542], [-1.491, -4.096, -15.517], [-0.509, -1.327, -15.477], [-6.904, -5.614, -15.328], [-5.865, -2.778, -15.332], [-3.976, 2.851, -15.302], [-11.458, -4.22, -15.245], [-10.39, -1.335, -15.24], [-8.537, -6.653, -14.677], [-6.467, -0.981, -14.579], [-1.081, 0.395, -14.505], [-7.472, -3.815, -14.52], [-2.878, -5.16, -14.474], [-5.6, 1.75, -14.498], [-4.006, -8.061, -14.434], [-1.962, -2.36, -14.523], [-5.816, -6.006, -13.64], [-4.65, -3.04, -13.631], [-3.685, -0.391, -13.643], [-10.31, -4.688, -13.597], [-8.059, 0.873, -13.565], [-6.711, 3.995, -13.45], [-9.193, -1.639, -13.503], [-7.03, -8.873, -13.51], [-3.549, -6.307, -12.281], [-4.83, -9.46, -12.27], [-6.85, -2.621, -12.27], [-2.103, -3.452, -12.252], [-0.696, -0.982, -12.235], [-8.068, -6.534, -12.188], [-5.201, 2.558, -11.978], [-5.953, -0.104, -12.013], [-10.544, -2.889, -11.765], [-3.96, -0.183, -10.238], [-7.983, -0.136, -10.252], [-6.09, -3.99, -10.175], [-2.017, 1.377, -10.077], [-4.091, -5.52, -10.03], [-8.012, -5.518, -9.986], [-1.939, -4.332, -9.98], [-0.098, -0.148, -9.927], [-5.938, 1.396, -9.872], [-10.154, -4.343, -9.859], [-4.0, -1.38, -8.069], [-8.013, -1.373, -8.086], [-6.007, -8.518, -8.073], [-4.042, -7.053, -8.073], [-7.979, -7.058, -8.057], [-6.016, -2.787, -8.028], [-2.036, -2.861, -8.019], [-10.047, -2.786, -7.981], [-5.974, 2.881, -7.965], [-8.051, 4.158, -7.95], [-6.02, -4.257, -6.02], [-6.02, 1.419, -6.02], [-2.007, -4.257, -6.02], [-2.007, 1.419, -6.02], [-10.033, -4.257, -6.02], [-4.013, 0.0, -6.02], [-8.027, -5.676, -6.02], [0.0, 0.0, -6.02], [-4.013, -5.676, -6.02], [-8.027, 0.0, -6.02], [-4.013, -1.419, -4.013], [-8.027, -7.095, -4.013], [-8.027, 4.257, -4.013], [-4.013, -7.095, -4.013], [-8.027, -1.419, -4.013], [-6.02, -8.514, -4.013], [-6.02, -2.838, -4.013], [-10.033, -2.838, -4.013], [-2.007, -2.838, -4.013], [-6.02, 2.838, -4.013], [-2.007, 1.419, -2.007], [-6.02, -4.257, -2.007], [-10.033, -4.257, -2.007], [-2.007, -4.257, -2.007], [-6.02, 1.419, -2.007], [-4.013, -5.676, -2.007], [-4.013, 0.0, -2.007], [-8.027, 0.0, -2.007], [0.0, 0.0, -2.007], [-8.027, -5.676, -2.007], [-4.013, -7.095, 0.0], [-4.013, -1.419, 0.0], [-8.027, -1.419, 0.0], [-8.027, 4.257, 0.0], [-8.027, -7.095, 0.0], [-2.007, -2.838, 0.0], [-6.02, -8.514, 0.0], [-6.02, 2.838, 0.0], [-10.033, -2.838, 0.0], [-6.02, -2.838, 0.0], [-2.007, -4.257, 2.007], [-2.007, 1.419, 2.007], [-6.02, 1.419, 2.007], [-10.033, -4.257, 2.007], [-6.02, -4.257, 2.007], [0.0, 0.0, 2.007], [-4.013, -5.676, 2.007], [-8.027, -5.676, 2.007], [-8.027, 0.0, 2.007], [-4.013, 0.0, 2.007], [-8.027, 4.257, 4.013], [-4.013, -7.095, 4.013], [-8.027, -7.095, 4.013], [-8.027, -1.419, 4.013], [-4.013, -1.419, 4.013], [-10.033, -2.838, 4.013], [-2.007, -2.838, 4.013], [-6.02, -2.838, 4.013], [-6.02, 2.838, 4.013], [-6.02, -8.514, 4.013], [-10.033, -4.257, 6.02], [-2.007, -4.257, 6.02], [-6.02, -4.257, 6.02], [-6.02, 1.419, 6.02], [-2.007, 1.419, 6.02], [-8.027, 0.0, 6.02], [0.0, 0.0, 6.02], [-4.013, 0.0, 6.02], [-8.027, -5.676, 6.02], [-4.013, -5.676, 6.02], [-8.03, -1.492, 7.929], [-6.0, -2.819, 7.958], [-4.023, -1.432, 7.98], [-2.005, -2.796, 7.997], [-8.012, 4.256, 8.025], [-10.062, -2.855, 8.028], [-6.023, -8.508, 8.068], [-8.035, -7.094, 8.085], [-4.018, -7.057, 8.13], [-6.027, 2.801, 8.128], [-7.953, 0.077, 9.755], [-1.977, -4.283, 9.917], [-4.177, 0.023, 9.904], [-5.921, -4.182, 9.948], [-10.027, -4.317, 10.015], [-0.036, -0.017, 10.044], [-2.126, 1.366, 10.053], [-7.904, -5.639, 10.111], [-3.97, -5.688, 10.267], [-6.058, 1.574, 10.334], [-8.32, -1.207, 11.75], [-10.088, -3.014, 12.043], [-1.33, -3.398, 12.088], [-7.062, -8.975, 12.142], [-6.103, -2.992, 12.094], [-4.528, -0.896, 12.148], [-7.904, 4.504, 12.22], [-6.833, -6.446, 12.221], [-4.072, -6.265, 12.84], [-7.0, 0.538, 13.36], [-3.608, -3.691, 13.411], [-9.15, -5.367, 13.468], [-5.836, 3.182, 13.578], [-5.269, -9.814, 13.623], [-2.375, -1.031, 13.584], [-8.059, -2.595, 13.736], [-4.212, 1.115, 14.312], [-6.276, -4.712, 14.289], [-9.759, -0.244, 14.261], [-10.92, -3.081, 14.431], [-8.741, 2.625, 14.472], [-7.399, -7.447, 14.528], [-5.31, -1.684, 14.444], [-7.817, 5.377, 14.586], [-8.192, 0.8, 15.108], [-4.714, -3.542, 15.137], [-10.252, -4.911, 15.201], [-3.672, -0.644, 15.215], [-9.292, -2.034, 15.221], [-5.836, -6.387, 15.338], [-6.799, -9.172, 15.374], [-7.258, 3.637, 15.426], [-4.134, -5.346, 15.98], [-6.582, 1.811, 16.027], [-3.13, -2.455, 16.048], [-7.653, -0.966, 16.046], [-5.151, -8.13, 16.081], [-8.694, -3.882, 16.075], [-9.636, -6.687, 16.135], [-2.13, 0.418, 16.129], [-6.915, -5.986, 17.035], [-10.423, -1.724, 16.938], [-3.91, 2.54, 17.058], [-11.393, -4.559, 17.025], [-4.884, -0.326, 16.961], [-8.435, 3.949, 17.074], [-5.918, -3.158, 16.876], [-9.411, 1.109, 16.916], [-8.506, -7.037, 17.888], [-3.988, -8.454, 17.83], [-5.496, 1.464, 17.809], [-0.974, 0.071, 17.866], [-6.504, -1.376, 17.775], [-2.011, -2.804, 17.81], [-7.502, -4.196, 17.815], [-2.999, -5.621, 17.765], [-4.582, -6.679, 18.671], [-8.09, -2.43, 18.642], [-5.58, -9.505, 18.696], [-9.09, -5.254, 18.702], [-2.594, -1.004, 18.667], [-6.094, 3.247, 18.694], [-3.612, -3.859, 18.609], [-7.104, 0.422, 18.603], [-7.345, -7.381, 19.622], [-10.846, -3.138, 19.577], [-4.342, 1.118, 19.558], [-7.84, 5.386, 19.597], [-5.356, -1.705, 19.519], [-8.86, 2.549, 19.533], [-6.35, -4.551, 19.58], [-9.867, -0.302, 19.52], [-5.741, -6.325, 20.44], [-9.258, -2.093, 20.39], [-6.753, -9.173, 20.421], [-10.24, -4.914, 20.444], [-3.766, -0.644, 20.4], [-7.248, 3.613, 20.417], [-4.767, -3.498, 20.377], [-8.272, 0.763, 20.34], [-5.116, -8.122, 21.25], [-8.635, -3.864, 21.304], [-2.136, 0.391, 21.246], [-9.641, -6.692, 21.308], [-3.188, -2.434, 21.142], [-6.68, 1.816, 21.174], [-4.12, -5.273, 21.238], [-7.688, -1.008, 21.168]]}, "structure_relaxed_in_r2scan": {"lattice_angstrom": [[-8.027, 5.676, 0.0], [-4.013, -11.351, 0.0], [2.959, -2.746, 38.197]], "species": ["Ti", "Ti", "Ti", "Ti", "Ti", "Ti", "Ti", "Ti", "N", "N", "N", "N", "N", "N", "N", "N", "Ti", "Ti", "Ti", "Ti", "Ti", "Ti", "Ti", "Ti", "Ti", "Ti", "Ge", "Ti", "Ge", "Ge", "Ti", "Ti", "Ge", "Ge", "Ge", "Ge", "Ge", "Ge", "Ge", "Ti", "Ge", "Ge", "Ge", "Ge", "Ge", "Ge", "Ge", "Ge", "Ge", "Ge", "Ge", "Ge", "Ge", "Ge", "Ge", "Ge", "Ge", "Ge", "Ge", "Ge", "Ge", "Ge", "Ge", "Ge", "Ge", "Ge", "Ge", "Ge", "Ge", "Ge", "Ge", "Ge", "Ge", "Ge", "Ge", "Ge", "Ge", "Ge", "Ge", "Ge", "Ge", "Ge", "Ge", "Ge", "Ge", "Ge", "Ge", "Ge", "Ge", "Ge", "Ge", "Ge", "Ge", "Ge", "Ge", "Ge", "Ge", "Ge", "Ge", "Ge", "Ge", "Ge", "Ge", "Ge", "Ge", "Ge", "Ge", "Ge", "Ge", "Ge", "Ge", "Ge", "Ge", "Ge", "Ge", "Ge", "Ge", "Ge", "Ge", "Ge", "Ge", "Ge", "Ge", "Ge", "Ge", "Ge", "Ge", "Ge", "Ge", "Ge", "Ge", "Ge", "Ge", "Ge", "Ge", "Ge", "Ge", "Ge", "Ge", "Ge", "Ge", "Ge", "Ge", "Ge", "Ge", "Ge", "Ge", "Ge", "Ge", "Ge", "Ge", "Ge", "Ge", "Ge", "Ge", "Ge", "Ge", "Ge", "Ge", "Ge", "Ti", "Ti", "Ti", "Ge", "Ge", "Ti", "Ti", "Ti", "Ti", "Ti", "Ti", "Ti", "Ti", "Ti", "Ti", "N", "N", "N", "N", "N", "N", "N", "N", "Ti", "Ti", "Ti", "Ti", "Ti", "Ti", "Ti", "Ti", "Ti", "Ti", "Ti", "Ti", "Ti", "Ti", "Ti", "Ti", "N", "N", "N", "N", "N", "N", "N", "N", "Ti", "Ti", "Ti", "Ti", "Ti", "Ti", "Ti", "Ti", "Ti", "Ti", "Ti", "Ti", "Ti", "Ti", "Ti", "Ti", "N", "N", "N", "N", "N", "N", "N", "N", "Ti", "Ti", "Ti", "Ti", "Ti", "Ti", "Ti", "Ti"], "cartesian_positions_angstrom": [[-4.359, -1.764, -16.211], [-10.937, -6.02, -16.17], [-3.405, 1.048, -16.197], [-5.376, -4.599, -16.145], [-6.395, -7.481, -16.13], [-8.866, -0.294, -16.12], [-9.878, -3.172, -16.09], [-7.855, 2.511, -16.105], [-5.0, -0.008, -15.438], [-1.477, -4.123, -15.434], [-0.51, -1.364, -15.414], [-6.944, -5.68, -15.264], [-5.902, -2.84, -15.26], [-4.002, 2.779, -15.288], [-11.48, -4.265, -15.195], [-10.4, -1.373, -15.201], [-8.573, -6.768, -14.577], [-6.466, -1.072, -14.466], [-1.08, 0.381, -14.437], [-7.49, -3.909, -14.402], [-2.879, -5.217, -14.408], [-5.64, 1.7, -14.489], [-3.974, -8.11, -14.374], [-1.976, -2.372, -14.466], [-5.751, -6.091, -13.666], [-4.667, -3.197, -13.617], [-3.756, -0.404, -13.706], [-10.286, -4.761, -13.63], [-8.093, 0.78, -13.486], [-6.931, 3.895, -13.694], [-9.186, -1.745, -13.542], [-6.988, -8.89, -13.574], [-3.466, -6.382, -12.222], [-4.92, -9.256, -12.176], [-6.841, -2.523, -12.181], [-2.111, -3.532, -12.234], [-0.75, -1.106, -12.235], [-7.896, -6.548, -12.128], [-5.19, 2.682, -12.083], [-5.973, 0.064, -11.996], [-10.529, -2.999, -11.777], [-3.973, -0.15, -10.241], [-7.951, -0.117, -10.235], [-6.08, -3.977, -10.17], [-1.999, 1.346, -10.036], [-4.102, -5.551, -10.021], [-7.98, -5.522, -9.95], [-1.947, -4.356, -9.96], [-0.099, -0.195, -9.976], [-5.905, 1.483, -9.891], [-10.152, -4.406, -9.841], [-3.992, -1.358, -8.069], [-8.01, -1.378, -8.082], [-6.005, -8.53, -8.054], [-4.05, -7.068, -8.051], [-7.969, -7.066, -8.036], [-6.001, -2.778, -8.02], [-2.037, -2.854, -8.012], [-10.051, -2.798, -7.986], [-5.979, 2.901, -7.948], [-8.055, 4.167, -7.957], [-6.02, -4.257, -6.02], [-6.02, 1.419, -6.02], [-2.007, -4.257, -6.02], [-2.007, 1.419, -6.02], [-10.033, -4.257, -6.02], [-4.013, 0.0, -6.02], [-8.027, -5.676, -6.02], [0.0, 0.0, -6.02], [-4.013, -5.676, -6.02], [-8.027, 0.0, -6.02], [-4.013, -1.419, -4.013], [-8.027, -7.095, -4.013], [-8.027, 4.257, -4.013], [-4.013, -7.095, -4.013], [-8.027, -1.419, -4.013], [-6.02, -8.514, -4.013], [-6.02, -2.838, -4.013], [-10.033, -2.838, -4.013], [-2.007, -2.838, -4.013], [-6.02, 2.838, -4.013], [-2.007, 1.419, -2.007], [-6.02, -4.257, -2.007], [-10.033, -4.257, -2.007], [-2.007, -4.257, -2.007], [-6.02, 1.419, -2.007], [-4.013, -5.676, -2.007], [-4.013, 0.0, -2.007], [-8.027, 0.0, -2.007], [0.0, 0.0, -2.007], [-8.027, -5.676, -2.007], [-4.013, -7.095, 0.0], [-4.013, -1.419, 0.0], [-8.027, -1.419, 0.0], [-8.027, 4.257, 0.0], [-8.027, -7.095, 0.0], [-2.007, -2.838, 0.0], [-6.02, -8.514, 0.0], [-6.02, 2.838, 0.0], [-10.033, -2.838, 0.0], [-6.02, -2.838, 0.0], [-2.007, -4.257, 2.007], [-2.007, 1.419, 2.007], [-6.02, 1.419, 2.007], [-10.033, -4.257, 2.007], [-6.02, -4.257, 2.007], [0.0, 0.0, 2.007], [-4.013, -5.676, 2.007], [-8.027, -5.676, 2.007], [-8.027, 0.0, 2.007], [-4.013, 0.0, 2.007], [-8.027, 4.257, 4.013], [-4.013, -7.095, 4.013], [-8.027, -7.095, 4.013], [-8.027, -1.419, 4.013], [-4.013, -1.419, 4.013], [-10.033, -2.838, 4.013], [-2.007, -2.838, 4.013], [-6.02, -2.838, 4.013], [-6.02, 2.838, 4.013], [-6.02, -8.514, 4.013], [-10.033, -4.257, 6.02], [-2.007, -4.257, 6.02], [-6.02, -4.257, 6.02], [-6.02, 1.419, 6.02], [-2.007, 1.419, 6.02], [-8.027, 0.0, 6.02], [0.0, 0.0, 6.02], [-4.013, 0.0, 6.02], [-8.027, -5.676, 6.02], [-4.013, -5.676, 6.02], [-8.036, -1.51, 7.92], [-5.991, -2.815, 7.95], [-4.018, -1.43, 7.974], [-2.0, -2.791, 7.987], [-8.004, 4.255, 8.029], [-10.079, -2.856, 8.024], [-6.008, -8.528, 8.063], [-8.023, -7.116, 8.05], [-4.031, -7.058, 8.129], [-6.023, 2.795, 8.121], [-7.943, 0.071, 9.727], [-1.988, -4.324, 9.872], [-4.178, 0.034, 9.89], [-5.914, -4.143, 9.969], [-10.041, -4.325, 10.016], [-0.035, -0.057, 10.09], [-2.121, 1.354, 10.068], [-7.901, -5.593, 10.013], [-3.989, -5.69, 10.262], [-6.067, 1.59, 10.334], [-8.283, -1.201, 11.74], [-9.978, -3.06, 12.064], [-1.373, -3.526, 12.072], [-7.101, -8.98, 12.131], [-6.095, -2.915, 12.109], [-4.452, -0.905, 12.126], [-7.97, 4.313, 12.219], [-7.064, -6.41, 12.159], [-4.067, -6.224, 12.827], [-7.036, 0.484, 13.43], [-3.585, -3.654, 13.496], [-9.089, -5.218, 13.571], [-5.86, 3.285, 13.673], [-5.31, -9.66, 13.703], [-2.37, -0.969, 13.65], [-8.068, -2.549, 13.784], [-4.212, 1.158, 14.275], [-6.268, -4.652, 14.266], [-9.778, -0.162, 14.251], [-10.956, -2.996, 14.426], [-8.754, 2.676, 14.398], [-7.324, -7.406, 14.446], [-5.306, -1.642, 14.408], [-7.801, 5.467, 14.511], [-8.214, 0.854, 15.096], [-4.737, -3.484, 15.14], [-10.28, -4.825, 15.2], [-3.688, -0.57, 15.197], [-9.33, -1.96, 15.213], [-5.827, -6.349, 15.295], [-6.786, -9.123, 15.337], [-7.241, 3.694, 15.329], [-4.218, -5.272, 16.035], [-6.676, 1.886, 16.09], [-3.184, -2.377, 16.081], [-7.713, -0.909, 16.085], [-5.206, -8.054, 16.128], [-8.752, -3.788, 16.132], [-9.677, -6.614, 16.142], [-2.174, 0.479, 16.148], [-6.969, -5.908, 16.954], [-10.47, -1.655, 16.912], [-3.96, 2.599, 16.978], [-11.428, -4.493, 16.982], [-4.94, -0.258, 16.872], [-8.464, 4.032, 16.954], [-5.97, -3.086, 16.812], [-9.461, 1.174, 16.835], [-8.497, -6.988, 17.834], [-3.985, -8.41, 17.809], [-5.499, 1.515, 17.768], [-0.966, 0.114, 17.821], [-6.508, -1.328, 17.745], [-1.998, -2.748, 17.758], [-7.5, -4.144, 17.782], [-3.005, -5.57, 17.744], [-4.528, -6.653, 18.706], [-8.037, -2.397, 18.665], [-5.519, -9.487, 18.715], [-9.04, -5.226, 18.708], [-2.532, -0.983, 18.659], [-6.032, 3.28, 18.693], [-3.541, -3.829, 18.643], [-7.05, 0.443, 18.618], [-7.286, -7.355, 19.501], [-10.794, -3.113, 19.494], [-4.285, 1.141, 19.439], [-7.783, 5.409, 19.485], [-5.292, -1.681, 19.412], [-8.794, 2.567, 19.4], [-6.291, -4.527, 19.48], [-9.81, -0.28, 19.429], [-5.748, -6.279, 20.389], [-9.259, -2.044, 20.349], [-6.755, -9.13, 20.353], [-10.242, -4.867, 20.386], [-3.763, -0.607, 20.324], [-7.246, 3.659, 20.346], [-4.76, -3.448, 20.332], [-8.263, 0.81, 20.288], [-5.186, -8.062, 21.244], [-8.685, -3.793, 21.293], [-2.182, 0.445, 21.184], [-9.685, -6.619, 21.274], [-3.216, -2.372, 21.132], [-6.719, 1.895, 21.133], [-4.187, -5.209, 21.245], [-7.739, -0.943, 21.169]]}}], "notes_on_the_results": {"notes": ["in 1 of its 2 cells the two crystals have mixed, so the interface isn't abrupt: the barrier there is that of the mixed layer found, and not of the contact's own crystal and face, and the interface energy includes the heat of that reaction, as far as this thin cell and short search let it go", "the search could add or remove atoms at the chemical potentials given, as if from a reservoir, and the interface energy includes what that gained; had the two crystals been their only source, with pure elements left over, the same cells would give 2.47 J/m², or less if those elements reacted in turn"]}, "run_times": ["structure search with the learned potential PET-MAD, 6 runs (155 to 273 atoms): 683 to 1,421 s each on 16 vCPUs (AMD EPYC, Intel Xeon).", "r²SCAN relaxation in our DFT code, 2 runs (238 to 239 atoms): 481 to 710 s each on 60 vCPUs (AMD EPYC, Intel Xeon).", "r²SCAN single point in our DFT code (238 atoms): 774 s on 60 vCPUs (AMD EPYC).", "r²SCAN single point in our DFT code (239 atoms): 219 s on 60 vCPUs (AMD EPYC)."]}